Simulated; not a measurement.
{"formula": "Na3Y3PdO8", "space_group": "R-3m", "property": "electric field gradients and quadrupole couplings", "method": {"name": "r²SCAN", "program": "dft", "known_error": "In our tests on 74 crystals, 83 quadrupole couplings of various elements lay typically 10% from the measured ones, and within 25% four times in five, though small ones can be far off."}, "notes": ["The gradients are for atoms at rest. Vzz is the tensor's principal value of largest size. A coupling is the size of eQVzz/h, for the isotope's tabulated quadrupole moment Q (Stone, IAEA, INDC(NDS)-0833, 2021). A site's number counts its element's sites in the structure's order.", "The remaining notes are on the crystal's structure and ground state.", "In our tests on compounds of Rh, Ir, Pd, Pt or Au with oxygen or a halogen, the gap in r²SCAN was typically 30 to 50% narrower than HSE06's, which may itself be too wide."], "structure": {"cell": {"a": 6.651, "c": 16.343}, "sites": [["Na", "9d", 0.5, 0, 0.5], ["Y", "9e", 0.5, 0, 0], ["Pd", "3a", 0, 0, 0], ["O", "6c", 0, 0, 0.2631], ["O", "18h", 0.152, 0.848, 0.0676]], "relaxed_in": "r²SCAN", "starting_structure": "a calculated one from the Alexandria database"}, "values": {"sites": {"Na": {"Vzz_1e21_V_per_m2": -0.78, "asymmetry": 0.22, "Vzz_axis": "at 38° to its shortest bond (to O)", "isotope": "23Na", "quadrupole_coupling_size_MHz": 1.95, "highest_NQR_line_MHz": 0.983}, "Y": {"Vzz_1e21_V_per_m2": 12.9, "asymmetry": 0.1}, "Pd": {"Vzz_1e21_V_per_m2": null}, "O1": {"Vzz_1e21_V_per_m2": 1.32, "asymmetry": 0.0, "isotope": "17O", "quadrupole_coupling_size_MHz": 0.82, "highest_NQR_line_MHz": 0.246}, "O2": {"Vzz_1e21_V_per_m2": 12.8, "asymmetry": 0.02, "isotope": "17O", "quadrupole_coupling_size_MHz": 7.95, "highest_NQR_line_MHz": 2.38}}}, "ground_state": {"method": "r²SCAN", "program": "dft", "energy_above_hull_meV_per_atom": 68, "magnetic_order": "none"}, "notes_on_the_results": {"notes": ["In 10²¹ V/m², Vzz comes out as −3.69 (asymmetry 0.00) at Pd. That isn't given as a value, since it's what is left of large parts that cancel, on which our codes have disagreed."]}, "run_times": {"this_property": ["r²SCAN single point with electric field gradients (15 atoms, 6×6×6 k-mesh): 22 s on 4 vCPUs (Intel Xeon)."]}}